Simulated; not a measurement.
{"formula": "Pd6Au2Ga", "space_group": "P4_2/mnm", "property": "optical response and colour of a metal", "method": {"name": "r²SCAN", "program": "dft", "known_error": "In our tests on 21 metals, its reflectance near 633 nm missed the measured one by 4 percentage points in the median, but by 19 to 28 in copper, TiN and AuAl₂, and in an earlier test by 38 in VN."}, "notes": ["The spectrum is that of independent particles, without local fields or spin–orbit coupling. The free electrons' damping isn't calculated, but taken as 0.1 eV. The transitions between bands are smeared by 0.1 eV, and their lifetimes, which would smooth peaks and dips, are left out.", "A reflectance is a flat surface's at normal incidence, and the colour is that of its mirror reflection in daylight. They and ε are means over polarisations. The film is free-standing and has that mean ε, and the sunlight is AM1.5G. The sphere is far smaller than the wavelength, and a value for a range is a mean over photon energy.", "r²SCAN puts the filled d bands of Au too high, so any transitions from them begin too low, in a true metal by some tenths of an eV.", "The lowest plasmon is taken as the first energy at which ε₁ rises through zero with an ε₂ under 2, or under 5 if that zero is sharp."], "values": {"unscreened_plasma_energy_of_free_electrons_eV": 4.46, "least_unscreened_plasma_energy_over_polarisations_eV": 3.81, "polarisation_of_plasmon_and_onset": "across c", "lowest_plasmon_eV": null, "interband_onset_eV": null, "reflectance_percent": {"450 nm": 53, "550 nm": 60, "633 nm": 62, "650 nm": 62}, "permittivity_at_633_nm": {"ε1": -7.8, "ε2": 18}, "interband_ε2": {"0.5 eV": 73, "0.75 eV": 42, "1 eV": 35, "1.25 eV": 28, "1.5 eV": 24, "2 eV": 18, "3 eV": 10, "5 eV": 5.5}, "plasmonic_quality_−ε1/ε2_at_633_nm": 0.42, "colour_CIELAB": {"L*": 82, "a*": 0, "b*": 6, "C*": 6}, "sunlight_absorbed_by_an_opaque_piece_percent": 35, "daylight_through_a_10_nm_film_percent": 27, "width_of_hyperbolic_range_eV": 0.0, "absorption_of_a_small_sphere_in_water_um2_per_um3": {"400 to 700 nm": 20, "700 to 1350 nm": 4.9}, "mean_interband_ε2_from_800_to_2500_nm": 37}, "structure": {"cell": {"a": 8.21, "c": 4.124}, "sites": [["Pd", "4f", 0.3655, 0.3655, 0], ["Pd", "8i", 0.0228, 0.3299, 0], ["Au", "4g", 0.305, 0.695, 0], ["Ga", "2a", 0, 0, 0]], "relaxed_in": "r²SCAN", "starting_structure": "a calculated one from the Alexandria database"}, "ground_state": {"method": "r²SCAN", "program": "dft", "energy_above_hull_meV_per_atom": 36, "magnetic_order": "none"}, "notes_on_the_results": {"notes": ["The free electrons' plasma energy is 4.46 eV (4.8 across c and 3.8 along c). The plasmon is given for light polarised across c, where the crystal conducts best. That polarisation's ε₁ first rises through zero at 6.74 eV, but with an ε₂ of 4.0 that is too damped to count as a plasmon. With such a loss a zero counts only if its width is under a fifth of its energy, and this one's width is more than that energy. That polarisation has no plasmon up to 24 eV.", "For light polarised across c, the ε₂ of the transitions between bands is already over 1 at 0.3 eV, the lowest energy that is looked at, so no onset is given.", "The absorption of a small sphere of it in water has no strong, clear peak between 0.5 and 5 eV, but rises to 77 μm² per μm³ by 5 eV. The sphere's plasmon needs ε₁ near −3.5 and a small ε₂.", "From 6.75 eV to 7.51 eV, ε₁ is negative for one polarisation and positive for another. But to count as hyperbolic it has to be larger in size than ε₂ in both, and no such range is 0.05 eV wide. Within that stretch it comes nearest at 7.12 eV, where ε is 0.21 + 3.8i across c and −0.23 + 4.0i along c."]}, "run_times": {"this_property": ["r²SCAN single point with independent-particle optics (18 atoms, 216 k-points, 305 bands, k·p interpolation between the k-points): 7.2 min on 4 vCPUs (Intel Xeon)."]}}